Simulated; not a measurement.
{"formula": "Ti2Pt2Au", "space_group": "P4/mbm", "property": "orbital make-up of the electronic states", "method": {"name": "r²SCAN, with Löwdin's projections of the states", "program": "our DFT code", "known_error": "In our tests on 61 crystals, our DFT code and VASP agreed within 0.05 eV on a centre and 1 point on a share nine times in ten, but another choice of orbitals often changes a share by 10 to 60% of itself, and typically moves a centre by 0.1 eV, or by 0.3 for an early metal's d and 0.7 for a metal's p."}, "notes": ["Our DFT code projects the states on free atoms' orbitals, made orthogonal by Löwdin's method, and our own script averages over energy, so counts and shares are approximate.", "A shell's centre is the mean energy of the middle 80% of its filled states, over all its element's atoms, and its marks are the means around their 10% and 90% points. Its count includes its share of the bonds, so a formally empty shell has one too.", "Energies are from the Fermi level, and states are counted down to −12 eV, or −17 for Ti 3d. A shell may have gaps between its marks, so its centre is a mean and needn't be a level. Weight in a distant band can pull a mark far out, and the centre too.", "Densities of states are of both spins, and are converged to about 5%, except beside narrow peaks and in dips. Those at the Fermi level are averaged over about 0.1 eV, so beside a steep edge they take in its tail.", "The rest of the states lies in shells that aren't named, such as most elements' outer s, or in no orbital, as between the atoms. Most metals' empty p shells aren't projected on, so their neighbours' counts and shares take in part of that weight.", "These states are calculated without spin–orbit coupling, which would split Au 5d and Pt 5d."], "values": {"filled_shells": {"Ti 3d": {"electrons_per_atom": 2.9, "centre_eV": -2.58, "lower_mark_eV": -5.9, "upper_mark_eV": -0.3}, "Pt 5d": {"electrons_per_atom": 8.9, "centre_eV": -4.38, "lower_mark_eV": -6.1, "upper_mark_eV": -2.6}, "Au 5d": {"electrons_per_atom": 9.7, "centre_eV": -4.59, "lower_mark_eV": -6.0, "upper_mark_eV": -2.8}}, "states_at_the_fermi_level_per_eV_per_atom": 0.7, "mean_states_per_eV_per_atom_in_ranges_from_the_fermi_level": {"−1.5 to 0 eV": 0.52, "−0.3 to 0 eV": 0.62, "0 to 0.3 eV": 0.94, "0 to 1.5 eV": 1.07}, "shares_at_the_fermi_level_percent": {"Ti 3d": 70, "Pt 5d": 14, "Au 5d": 4, "the rest": 12}, "states_at_the_fermi_level_per_eV_per_atom_of_its_element": {"Ti 3d": 1.23, "Pt 5d": 0.24, "Au 5d": 0.13}}, "structure": {"cell": {"a": 7.472, "c": 2.928}, "sites": [["Ti", "4g", 0.1663, 0.6663, 0], ["Pt", "4h", 0.368, 0.868, 0.5], ["Au", "2b", 0, 0, 0.5]], "relaxed_in": "r²SCAN", "starting_structure": "a calculated one from the Alexandria database"}, "ground_state": {"method": "r²SCAN", "program": "our DFT code", "energy_above_hull_meV_per_atom": 53, "magnetic_order": "none"}, "notes_on_the_results": {"notes": ["Within 1.5 eV of the Fermi level the density of states, per eV and atom and averaged over about 0.1 eV, is highest (2.28) at the upper end of that range. Within 1.5 eV of the Fermi level it is lowest (0.37) at −1.40 eV."]}, "run_times": {"this_property": ["Our DFT code, r²SCAN single point with density of states (10 atoms, 300 k-points, 1,782-point k-mesh for the density of states): 18 s on 16 vCPUs (AMD EPYC)."]}}